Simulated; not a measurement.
{"formula": "GaAl2", "space_group": "Fddd", "property": "electric field gradients and quadrupole couplings", "method": {"name": "r²SCAN", "program": "dft", "known_error": "In our tests on 74 crystals, 83 quadrupole couplings of various elements lay typically 10% from the measured ones, and within 25% four times in five, though small ones can be far off."}, "notes": ["The gradients are for atoms at rest. Vzz is the tensor's principal value of largest size. A coupling is the size of eQVzz/h, for the isotope's tabulated quadrupole moment Q (Stone, IAEA, INDC(NDS)-0833, 2021)."], "caution": "Some of these results are doubtful; see the notes after them.", "values": {"sites": {"Ga": {"Vzz_1e21_V_per_m2": -0.53, "asymmetry": 0.04, "isotope": "69Ga", "quadrupole_coupling_size_MHz": 2.21, "highest_NQR_line_MHz": 1.1}, "Al": {"Vzz_1e21_V_per_m2": 0.45, "asymmetry": 0.91, "Vzz_axis": "at 15° to its shortest bond (to Ga)", "isotope": "27Al", "quadrupole_coupling_size_MHz": 1.61, "highest_NQR_line_MHz": 0.431}}}, "structure": {"origin_choice": 2, "cell": {"a": 4.919, "b": 8.419, "c": 9.58}, "sites": [["Ga", "8a", 0.125, 0.125, 0.125], ["Al", "16f", 0.125, 0.4573, 0.125]], "relaxed_in": "r²SCAN", "starting_structure": "a calculated one from the Open Quantum Materials Database"}, "ground_state": {"method": "r²SCAN", "program": "dft", "energy_above_hull_meV_per_atom": 92, "magnetic_order": "none"}, "notes_on_the_results": {"notes": ["At Al, a coarser mesh of k-points changes the gradient by 7%.", "By Löwdin's projections, Al's p orbital along the axis of Vzz holds 0.63 electrons, and the two across it 0.66 each on average. These counts move charge from anions to cations, so they compare only between sites with like neighbours, and to about 0.03 electron. In our tests an imbalance of under 0.2 electron followed the gradient poorly.", "At Ga, a coarser mesh of k-points may change the gradient by up to a quarter, or by 0.04 × 10²¹ V/m² where it is small.", "Where the asymmetry is near 1, Vzz's sign and axis say little.", "The remaining notes are on the crystal's structure and ground state.", "Another structure of this formula, one from Alexandria in space group Pnma, lies 22 meV per atom below the crystal."]}, "run_times": {"this_property": ["r²SCAN single point with electric field gradients, 2 runs (6 atoms): 4 s (2,000 k-points) and 14 s (4,000 k-points) on 16 vCPUs.", "r²SCAN single point (6 atoms, 864 k-points): 15 s on 4 vCPUs (Intel Xeon).", "Together these used 5.8 vCPU-minutes."]}}